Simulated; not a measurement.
{"material": "amorphous Si₉₁Al₉ oxide", "family": "silicate glasses and oxynitrides", "design": {"base": "Si", "second": "Al", "second_percent": 9, "third": null, "third_percent": 0, "fourth": null, "fourth_percent": 0, "nitrogen": 0}, "nominal_atomic_percent": {"Al": 3.05, "O": 66.16, "Si": 30.8}, "method": "One cell of this glass, which learned potentials quenched from the melt and DFT then relaxed. One cell's values scatter about the glass's. Springs kept the hot anions from pairing. So fast a quench leaves more disorder than a real glass has, and the composition may really crystallise or unmix. VASP then calculated the cells in r²SCAN+rVV10 at one k-point, without spin. A cell counts as relaxed if no force is over 0.15 eV/Å. A learned potential proposes how the ions follow a strain or a field, and directions in which it slides are pinned. That can leave one cell's modulus a fifth too high. The moduli are Voigt's averages, an upper bound. Neighbours are counted within 1.32 times the cation's usual distance to its three nearest anions, and their means are over the cations. The mean bond length averages each kind of bond's median. The formation energy is from the elements' crystals and molecules, whose runs had their own cutoff and k-meshes, with no correction. The electrons' responses are plain r²SCAN's. The spectrum is of independent electrons on a finer mesh, with the empty bands raised by HSE06's shift. Tauc's line is fitted where α is 30,000 to 200,000 per cm, and no gap is given where it ends well below the cells' lowest transitions. The index is at 633 nm, from ε∞ in a finite field, with that spectrum's dispersion.", "check_against_measurements": {"summary": "Against measurements on dense films and bulk glasses of oxides and oxynitrides, this method's mean error, and its root-mean-square error in a change, were: density 1% low and 5% (45 cases); Young's modulus 18% low and 21% (29 cases); index 1% high and 3% (34 cases); dielectric constant κ 3% low and 37% (76 cases); Tauc gap 13% low and 23% (31 cases, and 1 with no value). Over amorphous materials of all sorts, they were 1% high and 2% for 50 bond lengths, and 1% high and 13% for 53 coordination numbers. No formation energy or thermal conductivity was compared.", "properties": {"density": {"bar": "met", "least_change_taken_as_resolved": "12%"}, "Young's modulus": {"bar": "missed, with an error in a change of 21% (23% among films), against a bar of 11% and 64% for predicting no change", "least_change_taken_as_resolved": "26%"}, "refractive index": {"bar": "missed, with an error in a change of 4.1% among films, against a bar of 3.5% and 19% for predicting no change", "least_change_taken_as_resolved": "7%"}, "dielectric constant κ": {"bar": "missed, with an error in a change of 37% (45% among films), against a bar of 15% and 90% for predicting no change", "least_change_taken_as_resolved": "45%"}, "Tauc gap": {"bar": "missed, with an error in a change of 23%, against a bar of 9% and 39% for predicting no change", "least_change_taken_as_resolved": "26%"}, "mean bond length": {"bar": "missed, with an error in a change of 2.7% among films, against a bar of 2% and 22% for predicting no change", "least_change_taken_as_resolved": "4%"}, "mean coordination number": {"bar": "missed, with an error in a change of 13% (15% among films), against a bar of 10% and 69% for predicting no change", "least_change_taken_as_resolved": "17%"}}}, "atoms_in_the_cell": {"Al": 4, "O": 66, "Si": 30}, "density_g_per_cm3": 2.269, "youngs_modulus_gpa": 76.006, "mean_coordination": 4.029, "mean_bond_length_angstrom": 1.64, "formation_energy_ev_per_atom": -3.006, "static_dielectric_constant": 3.97, "refractive_index": 1.474, "tauc_gap_ev": 7.317, "bulk_modulus_gpa": 46.921, "shear_modulus_gpa": 30.896, "electronic_dielectric_constant": 2.149, "hse06_gap_between_levels_at_gamma_ev": 5.89, "failures": [], "structure_from_the_learned_potential": {"cubic_cell_side_angstrom": 11.369, "positions_angstrom": {"Al": [[7.432, 6.01, 8.745], [5.785, 7.6, 7.18], [5.22, 2.073, 6.118], [4.622, 10.103, 6.555]], "O": [[0.24, 9.01, 8.089], [9.971, 7.622, 6.532], [0.224, 8.337, 1.661], [4.628, 9.821, 10.425], [8.786, 2.171, 7.893], [4.112, 6.518, 10.599], [10.351, 10.15, 5.981], [2.033, 6.791, 0.725], [8.713, 4.614, 0.249], [3.402, 9.732, 3.054], [10.999, 4.228, 3.834], [0.25, 7.645, 10.375], [9.0, 9.476, 8.041], [4.397, 7.801, 1.49], [10.871, 5.956, 0.857], [4.214, 1.582, 9.585], [4.982, 6.658, 6.049], [4.441, 4.842, 4.239], [11.353, 1.871, 8.277], [2.437, 1.81, 7.717], [3.027, 10.779, 8.619], [3.891, 5.161, 1.47], [1.073, 6.56, 8.033], [5.515, 2.454, 0.384], [5.68, 6.408, 8.64], [8.153, 2.056, 0.763], [8.626, 7.273, 1.017], [4.905, 4.124, 9.853], [1.161, 4.054, 7.25], [7.086, 10.369, 9.404], [6.211, 2.696, 7.351], [4.683, 0.492, 7.041], [9.591, 0.238, 9.474], [1.229, 8.726, 4.149], [0.768, 2.001, 3.126], [6.729, 8.77, 0.099], [10.275, 0.555, 4.209], [4.685, 8.923, 7.949], [0.6, 1.904, 5.761], [9.125, 9.349, 10.7], [3.646, 2.748, 5.6], [8.118, 7.074, 9.866], [3.285, 5.332, 8.281], [5.898, 8.927, 3.432], [3.65, 2.873, 2.775], [7.05, 1.955, 9.758], [10.463, 3.097, 1.466], [8.002, 10.387, 4.542], [1.543, 11.271, 4.305], [3.048, 3.072, 0.137], [7.531, 6.881, 7.144], [9.146, 5.54, 5.311], [6.449, 0.068, 0.266], [6.113, 9.234, 6.037], [1.486, 4.162, 1.924], [3.228, 9.789, 5.645], [10.871, 6.861, 3.779], [9.943, 2.696, 10.28], [7.903, 7.797, 4.775], [5.751, 2.389, 4.459], [7.719, 4.362, 8.751], [10.12, 9.385, 3.468], [3.723, 7.309, 3.917], [2.499, 8.388, 9.379], [8.979, 5.398, 2.706], [2.487, 5.871, 5.819]], "Si": [[9.323, 3.099, 0.338], [4.36, 3.213, 4.203], [6.978, 9.115, 4.622], [11.314, 8.322, 3.261], [8.641, 6.94, 5.931], [4.391, 8.439, 2.979], [6.193, 10.113, 10.757], [4.392, 2.808, 10.649], [8.157, 8.089, 11.09], [2.0, 5.434, 7.301], [9.28, 5.809, 1.177], [10.285, 9.071, 7.168], [4.449, 5.579, 9.342], [3.62, 6.583, 0.764], [7.383, 2.837, 8.409], [2.352, 9.888, 4.304], [0.224, 3.394, 2.569], [6.828, 1.622, 11.326], [9.919, 1.751, 8.967], [0.5, 7.193, 0.549], [0.453, 1.077, 4.393], [3.577, 0.889, 8.282], [1.008, 7.877, 8.963], [8.727, 10.26, 9.412], [10.018, 5.497, 3.932], [3.025, 3.793, 1.61], [1.047, 2.441, 7.202], [3.899, 6.135, 5.023], [3.696, 9.419, 9.182], [9.647, 10.482, 4.548]]}}, "structure_relaxed_by_dft": {"cubic_cell_side_angstrom": 11.366, "positions_angstrom": {"Al": [[7.43, 6.007, 8.742], [5.791, 7.602, 7.188], [5.208, 2.068, 6.125], [4.625, 10.096, 6.562]], "O": [[0.231, 9.019, 8.094], [9.969, 7.625, 6.529], [0.23, 8.325, 1.664], [4.617, 9.812, 10.431], [8.778, 2.17, 7.884], [4.122, 6.517, 10.591], [10.356, 10.153, 5.976], [2.038, 6.781, 0.711], [8.704, 4.612, 0.247], [3.4, 9.733, 3.05], [11.0, 4.226, 3.831], [0.241, 7.63, 10.372], [8.984, 9.477, 8.029], [4.399, 7.807, 1.481], [10.872, 5.944, 0.867], [4.22, 1.566, 9.593], [4.98, 6.682, 6.046], [4.452, 4.84, 4.248], [11.348, 1.877, 8.27], [2.438, 1.814, 7.731], [3.026, 10.769, 8.612], [3.906, 5.163, 1.468], [1.056, 6.566, 8.017], [5.523, 2.473, 0.383], [5.68, 6.401, 8.628], [8.158, 2.053, 0.771], [8.638, 7.274, 1.017], [4.889, 4.115, 9.831], [1.162, 4.058, 7.245], [7.07, 10.369, 9.405], [6.192, 2.692, 7.362], [4.677, 0.491, 7.036], [9.583, 0.239, 9.465], [1.232, 8.715, 4.153], [0.778, 1.999, 3.12], [6.727, 8.773, 0.109], [10.276, 0.565, 4.201], [4.69, 8.918, 7.954], [0.613, 1.901, 5.759], [9.12, 9.35, 10.691], [3.643, 2.756, 5.603], [8.099, 7.075, 9.866], [3.275, 5.353, 8.274], [5.895, 8.926, 3.439], [3.662, 2.873, 2.774], [7.056, 1.946, 9.759], [10.475, 3.103, 1.456], [8.005, 10.388, 4.54], [1.545, 11.265, 4.31], [3.048, 3.072, 0.137], [7.531, 6.875, 7.144], [9.144, 5.53, 5.317], [6.437, 0.074, 0.274], [6.121, 9.24, 6.044], [1.499, 4.17, 1.935], [3.239, 9.774, 5.644], [10.86, 6.856, 3.786], [9.933, 2.698, 10.271], [7.902, 7.795, 4.777], [5.75, 2.368, 4.47], [7.707, 4.358, 8.762], [10.123, 9.382, 3.469], [3.722, 7.304, 3.903], [2.492, 8.376, 9.37], [8.972, 5.39, 2.707], [2.488, 5.874, 5.809]], "Si": [[9.323, 3.1, 0.337], [4.369, 3.212, 4.204], [6.98, 9.117, 4.624], [11.314, 8.313, 3.263], [8.639, 6.935, 5.933], [4.391, 8.441, 2.972], [6.181, 10.113, 10.765], [4.393, 2.804, 10.644], [8.154, 8.09, 11.09], [1.99, 5.444, 7.291], [9.276, 5.805, 1.178], [10.277, 9.077, 7.165], [4.446, 5.579, 9.331], [3.626, 6.583, 0.759], [7.376, 2.832, 8.41], [2.354, 9.88, 4.305], [0.234, 3.395, 2.566], [6.83, 1.624, 11.33], [9.914, 1.751, 8.959], [0.502, 7.182, 0.549], [0.459, 1.077, 4.388], [3.576, 0.884, 8.286], [0.995, 7.875, 8.961], [8.714, 10.261, 9.405], [10.01, 5.489, 3.935], [3.035, 3.796, 1.611], [1.051, 2.443, 7.2], [3.905, 6.141, 5.02], [3.69, 9.408, 9.184], [9.649, 10.486, 4.541]]}}, "run_times": ["melt and quench on the learned potential PET-MAD-S 1.6 (with VASP's single points, to correct its pressure), 6 runs (98 to 103 atoms): 4,566 to 10,377 s each on 4 vCPUs (AMD EPYC).", "r²SCAN+rVV10 relaxation in VASP, 6 runs (98 to 103 atoms): 283 to 410 s each on 16 vCPUs (AMD EPYC).", "r²SCAN response to a field in VASP, 4 runs (98 to 103 atoms): 972 to 3,811 s each on 16 vCPUs (AMD EPYC).", "r²SCAN response to a field in VASP (again, by damped steps, as the Born charges had missed their sum rule), 4 runs (98 to 103 atoms): 1,854 to 3,002 s each on 16 vCPUs (AMD EPYC).", "r²SCAN+rVV10 force constants in VASP, 4 runs (98 to 103 atoms): 431 to 641 s each on 16 vCPUs (AMD EPYC, Intel Xeon).", "r²SCAN+rVV10 elastic constants in VASP, 6 runs (98 to 103 atoms): 645 to 1,342 s each on 16 vCPUs (AMD EPYC).", "HSE06 levels in VASP, 4 runs (98 to 103 atoms): 143 to 332 s each on 16 vCPUs (AMD EPYC).", "r²SCAN optical spectrum in VASP, 4 runs (98 to 103 atoms): 437 to 675 s each on 16 vCPUs (AMD EPYC)."]}